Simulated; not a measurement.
{"formula": "Cu5AlSi", "space_group": "Cmcm", "property": "electric field gradients and quadrupole couplings", "method": {"name": "r²SCAN", "program": "dft", "known_error": "In our tests on 74 crystals, 83 quadrupole couplings of various elements lay typically 10% from the measured ones, and within 25% four times in five, though small ones can be far off."}, "notes": ["The gradients are for atoms at rest. Vzz is the tensor's principal value of largest size. A coupling is the size of eQVzz/h, for the isotope's tabulated quadrupole moment Q (Stone, IAEA, INDC(NDS)-0833, 2021). A site's number counts its element's sites in the structure's order."], "caution": "Some of these results are doubtful; see the notes after them.", "values": {"sites": {"Cu1": {"Vzz_1e21_V_per_m2": -1.25, "asymmetry": 0.2, "Vzz_axis": "along a", "isotope": "63Cu", "quadrupole_coupling_size_MHz": 6.64, "highest_NQR_line_MHz": 3.34}, "Cu2": {"Vzz_1e21_V_per_m2": 2.33, "asymmetry": 0.69, "Vzz_axis": "at 69° to its shortest bond (to Si)", "isotope": "63Cu", "quadrupole_coupling_size_MHz": 12.4, "highest_NQR_line_MHz": 6.67}, "Al": {"Vzz_1e21_V_per_m2": 1.99, "asymmetry": 0.99, "isotope": "27Al", "quadrupole_coupling_size_MHz": 7.07, "highest_NQR_line_MHz": 1.87}, "Si": {"Vzz_1e21_V_per_m2": -2.78, "asymmetry": 0.96}}}, "structure": {"cell": {"a": 6.674, "b": 5.384, "c": 9.684}, "sites": [["Cu", "4c", 0, 0.0772, 0.25], ["Cu", "16h", 0.2061, 0.3551, 0.11], ["Al", "4c", 0, 0.6406, 0.25], ["Si", "4a", 0, 0, 0]], "relaxed_in": "r²SCAN", "starting_structure": "a calculated one from the Alexandria database"}, "ground_state": {"method": "r²SCAN", "program": "dft", "energy_above_hull_meV_per_atom": 95, "magnetic_order": "none"}, "notes_on_the_results": {"notes": ["By Löwdin's projections, Cu1's d orbitals hold 9.73 electrons, and dxy + dx²−y² − (dxz + dyz)/2 − dz² is −0.06, with z along the axis of Vzz; Cu2's d orbitals hold 9.74 electrons, and dxy + dx²−y² − (dxz + dyz)/2 − dz² is −0.01, with z along the axis of Vzz. These counts move charge from anions to cations, so they compare only between sites with like neighbours, and to about 0.03 electron. A positive imbalance makes Vzz more positive, but uneven p orbitals, which aren't counted, often outweigh it.", "At Al and Si, a coarser mesh of k-points may change the gradient by up to a quarter, or by 0.04 × 10²¹ V/m² where it is small.", "Where the asymmetry is near 1, Vzz's sign and axis say little."]}, "run_times": {"this_property": ["r²SCAN single point with electric field gradients, 2 runs (14 atoms): 20 s (486 k-points) and 23 s (1,080 k-points) on 16 vCPUs (Intel Xeon).", "r²SCAN single point (14 atoms, 486 k-points): 20 s on 16 vCPUs (Intel Xeon).", "Together these used 17 vCPU-minutes."]}}